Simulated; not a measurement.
{"formula": "Hf5Mn4Co", "space_group": "P4/mmm", "property": "Bader charges", "method": {"name": "r²SCAN, with Bader's analysis of the density", "program": "our DFT code", "known_error": "In our tests on over 100 crystals, our DFT code's and VASP's mean charges of an element differed by 0.01 e in the median, and by about 0.3 e at most, in perchlorates, where our DFT code's match a calculation with all the electrons."}, "notes": ["Sites are numbered by element in the order of the structure's list, and are given only where an element's atoms differ by 0.05 e or more.", "A Bader charge is not an oxidation state: in a salt it's usually smaller, and in an alloy it also counts how the atoms share the space.", "Our own script averages the atoms' charges, and gives any maximum of the density on a bond between two like atoms of a non-metal or metalloid to those atoms.", "Electrons between the atoms, as in an electride, count as an atom's unless the density has a maximum there.", "The values leave out spin–orbit coupling.", "The remaining notes are on the crystal's structure and ground state.", "r²SCAN puts the magnetic metals Cr, Fe and Co too low in energy beside many of their compounds, so one that has been made can seem unstable, most of all where that element is among its competing phases.", "r²SCAN can give a metal moments that are too large, or that the real one lacks, and can choose the wrong order.", "r²SCAN's large moments on Mn made several metals' volumes over 5% too large in our tests."], "values": {"mean_charges_e": {"Hf": 1.07, "Mn": -1.01, "Co": -1.32}, "charges_of_unlike_sites_e": {"Hf1": 0.86, "Hf2": 1.01, "Hf3": 1.23, "Mn1": -0.8, "Mn2": -1.21}, "mean_basin_volumes_Å3": {"Hf": 15.3, "Mn": 17.9, "Co": 17.6}}, "structure": {"cell": {"a": 3.161, "c": 16.605}, "sites": [["Hf", "1a", 0, 0, 0], ["Hf", "2g", 0, 0, 0.2198], ["Hf", "2g", 0, 0, 0.4041], ["Mn", "2h", 0.5, 0.5, 0.1115], ["Mn", "2h", 0.5, 0.5, 0.3111], ["Co", "1d", 0.5, 0.5, 0.5]], "relaxed_in": "r²SCAN", "starting_structure": "a calculated one from the Alexandria database"}, "ground_state": {"method": "r²SCAN", "program": "our DFT code", "energy_above_hull_meV_per_atom": 109, "magnetic_order": "ferrimagnetic"}, "run_times": {"this_property": ["Our DFT code, r²SCAN single point with Bader charges (10 atoms, 512 k-points, spin-polarised): 4.4 min on 4 vCPUs (Intel Xeon)."]}}